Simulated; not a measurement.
{"formula": "BaSn(PO4)2", "space_group": "P-3", "property": "elastic stiffness", "method": {"name": "r²SCAN, from the stresses under strains of about 1% with the atoms relaxed, at 0 K", "program": "dft", "known_error": "In our tests of r²SCAN on semiconductors and insulators without moments, the bulk modulus was typically 6% from the measured one (167 crystals), and the shear modulus 4%, mostly too high (57)."}, "notes": ["The constants are the independent ones, in Voigt's notation, with x along a and y in the plane of a and b.", "The first three moduli are a polycrystal's, as Hill's means of Reuss's and Voigt's bounds, and they give the sound speeds and the Debye temperature. The hydrostatic bulk modulus is a single crystal's, in the limit of zero pressure. The minimum conductivity is Cahill's estimate of what vibrations alone would carry in the same solid fully disordered, at high temperature, and isn't the crystal's.", "An elastically stable crystal can still have unstable vibrations.", "The values leave out spin–orbit coupling.", "The remaining notes are on the crystal's structure and ground state.", "The gap in r²SCAN is typically 20 to 30% too narrow, by our tests."], "structure": {"cell": {"a": 4.916, "c": 7.842}, "sites": [["Ba", "1a", 0, 0, 0], ["Sn", "1b", 0, 0, 0.5], ["P", "2d", "1/3", "2/3", 0.2745], ["O", "2d", "1/3", "2/3", 0.0816], ["O", "6g", 0.0606, 0.3497, 0.3386]], "relaxed_in": "r²SCAN", "starting_structure": "a calculated one from the Alexandria database"}, "values": {"bulk_modulus_GPa": 53.6, "shear_modulus_GPa": 41.0, "young_modulus_GPa": 98.1, "poisson_ratio": 0.2, "elastically_stable": true, "elastic_constants_GPa": {"C11": 117, "C12": 12.7, "C13": 34.5, "C33": 85.5, "C44": 40.3, "C14": 4.9, "C15": -2.2}, "density_g_per_cm3": 4.51, "hydrostatic_bulk_modulus_GPa": 53.6, "bulk_modulus_bounds_GPa": [53.6, 53.7], "shear_modulus_bounds_GPa": [39.6, 42.4], "universal_anisotropy_index": 0.36, "bulk_over_shear_modulus": 1.31, "young_moduli_along_x_y_z_GPa": [103, 103, 67.2], "linear_compressibilities_along_x_y_z_per_TPa": [5.84, 5.84, 6.98], "longitudinal_sound_speed_km_per_s": 4.9, "transverse_sound_speed_km_per_s": 3.02, "mean_sound_speed_km_per_s": 3.33, "debye_temperature_K": 414, "minimum_lattice_thermal_conductivity_W_per_m_K": 1.1}, "measured": ["Measured on BaSn(PO4)2 (C2/m): density 4.369 g/cm³ (single crystal, 298 K, X-ray density, single-crystal X-ray diffraction)."], "ground_state": {"method": "r²SCAN", "program": "dft", "energy_above_hull_meV_per_atom": 0, "magnetic_order": "none"}, "run_times": {"this_property": ["r²SCAN relaxation in a fixed cell for the elastic constants, 5 runs (12 atoms, 150 k-points): from 7 s (1 step) to 20 s (6 steps) on 16 vCPUs (AMD EPYC), summing to 74 s."]}}